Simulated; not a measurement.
{"formula": "C10H24Mn2O14", "space_group": "P-1", "property": "band gap", "method": {"name": "HSE06, without phonons or spin–orbit coupling", "program": "dft", "known_error": "We have no test on such salts of divalent manganese, and in our tests on ten ionic halides without moments, to which it gave 4 to 6 eV, HSE06 was 1.1 to 2.6 eV narrower than the measured band gap."}, "notes": ["Excitations within a partly filled d shell can absorb light far below this gap.", "Coordinates of k are in the reciprocal axes of the conventional cell.", "The remaining notes are on the crystal's structure and ground state.", "r²SCAN+rVV10 can choose the wrong magnetic order, or give one to a crystal that really has none."], "values": {"band_gap_eV": 5.2, "gap_type": "direct", "valence_top_at": "zone-boundary point k = (0.5, 0, 0.5)", "conduction_bottom_at": "zone-boundary point k = (0.5, 0, 0.5)", "least_direct_gap_eV": 5.2}, "structure": {"cell": {"a": 7.569, "b": 7.818, "c": 7.77, "alpha": 85.07, "beta": 81.72, "gamma": 70.67}, "sites": [["Mn", "2i", 0.2207, 0.1571, 0.1176], ["H", "2i", 0.0157, 0.3519, 0.8566], ["H", "2i", 0.0624, 0.8149, 0.089], ["H", "2i", 0.1898, 0.0932, 0.7359], ["H", "2i", 0.1937, 0.9201, 0.6477], ["H", "2i", 0.2048, 0.4515, 0.4888], ["H", "2i", 0.3001, 0.3737, 0.6835], ["H", "2i", 0.3165, 0.0908, 0.4469], ["H", "2i", 0.3031, 0.5795, 0.9399], ["H", "2i", 0.3434, 0.5208, 0.1542], ["H", "2i", 0.3663, 0.6836, 0.4412], ["H", "2i", 0.4435, 0.6331, 0.6465], ["H", "2i", 0.5081, 0.0779, 0.3279], ["C", "2i", 0.0787, 0.6237, 0.698], ["C", "2i", 0.2511, 0.4956, 0.5998], ["C", "2i", 0.405, 0.5677, 0.0303], ["C", "2i", 0.4101, 0.756, 0.0552], ["C", "2i", 0.411, 0.5725, 0.5382], ["O", "2i", 0.0405, 0.44, 0.2106], ["O", "2i", 0.0491, 0.7928, 0.6915], ["O", "2i", 0.0525, 0.2221, 0.9003], ["O", "2i", 0.2509, 0.88, 0.0826], ["O", "2i", 0.2629, 0.0074, 0.6456], ["O", "2i", 0.3694, 0.1289, 0.3319], ["O", "2i", 0.4356, 0.2166, 0.9473]], "relaxed_in": "r²SCAN+rVV10", "starting_structure": "a measured one from the Crystallography Open Database"}, "ground_state": {"method": "r²SCAN+rVV10", "program": "dft", "energy_above_hull_meV_per_atom": 67, "band_gap_eV": 3.31, "magnetic_order": "antiferromagnetic"}, "notes_on_the_results": {"notes": ["The valence bands are as high at the zone-boundary point k = (0, 0, 0.5), to within 0.01 eV.", "The remaining notes are on the crystal's structure and ground state.", "Its volume ends 5% smaller than in the measured structure from which it began. The calculation leaves out thermal and zero-point expansion."]}, "run_times": {"this_property": ["HSE06 single point with band energies (50 atoms, 18 k-points, bands at 7 k-points, spin-polarised): 5.4 min on 16 vCPUs (Intel Xeon)."]}}